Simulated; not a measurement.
{"formula": "Sc4Ru2CuGa", "space_group": "R-3m", "property": "orbital make-up of the electronic states", "method": {"name": "r²SCAN, with Löwdin's projections of the states", "program": "our DFT code", "known_error": "In our tests on 61 crystals, our DFT code and VASP agreed within 0.05 eV on a centre and 1 point on a share nine times in ten, but another choice of orbitals often changes a share by 10 to 60% of itself, and typically moves a centre by 0.1 eV, or by 0.3 for an early metal's d and 0.7 for a metal's p."}, "notes": ["Our DFT code projects the states on free atoms' orbitals, made orthogonal by Löwdin's method, and our own script averages over energy, so counts and shares are approximate.", "A shell's centre is the mean energy of the middle 80% of its filled states, over all its element's atoms, and its marks are the means around their 10% and 90% points. Its count includes its share of the bonds, so a formally empty shell has one too.", "Energies are from the Fermi level, and states are counted down to −12 eV, or −17 for Sc 3d, Ga 4s and Ga 4p. A shell may have gaps between its marks, so its centre is a mean and needn't be a level. Weight in a distant band can pull a mark far out, and the centre too.", "Densities of states are of both spins, and are converged to about 5%, except beside narrow peaks and in dips. Those at the Fermi level are averaged over about 0.1 eV, so beside a steep edge they take in its tail.", "The rest of the states lies in shells that aren't named, such as most elements' outer s, or in no orbital, as between the atoms. Most metals' empty p shells aren't projected on, so their neighbours' counts and shares take in part of that weight.", "The d shell of Sc is wide enough to take in part of the neighbours' states, so its weight in the filled states and at the Fermi level can be too high."], "structure": {"cell": {"a": 4.578, "c": 22.439}, "sites": [["Sc", "6c", 0, 0, 0.1224], ["Sc", "6c", 0, 0, 0.3727], ["Ru", "6c", 0, 0, 0.2489], ["Cu", "3a", 0, 0, 0], ["Ga", "3b", 0, 0, 0.5]], "relaxed_in": "r²SCAN", "starting_structure": "a calculated one from the Alexandria database"}, "values": {"filled_shells": {"Sc 3d": {"electrons_per_atom": 1.8, "centre_eV": -2.05, "lower_mark_eV": -4.1, "upper_mark_eV": -0.4}, "Ru 4d": {"electrons_per_atom": 7.5, "centre_eV": -2.08, "lower_mark_eV": -3.3, "upper_mark_eV": -1.3}, "Cu 3d": {"electrons_per_atom": 9.7, "centre_eV": -3.42, "lower_mark_eV": -3.7, "upper_mark_eV": -2.5}, "Ga 4s": {"electrons_per_atom": 1.2, "centre_eV": -6.9, "lower_mark_eV": -7.8, "upper_mark_eV": -3.2}, "Ga 4p": {"electrons_per_atom": 2.6, "centre_eV": -2.47, "lower_mark_eV": -4.1, "upper_mark_eV": -0.4}}, "states_at_the_fermi_level_per_eV_per_atom": 0.51, "mean_states_per_eV_per_atom_in_ranges_from_the_fermi_level": {"−1.5 to 0 eV": 0.55, "−0.3 to 0 eV": 0.49, "0 to 0.3 eV": 0.58, "0 to 1.5 eV": 0.61}, "shares_at_the_fermi_level_percent": {"Sc 3d": 45, "Ru 4d": 20, "Ga 4p": 13, "Cu 3d": 5, "Ga 4s": 1, "the rest": 16}, "states_at_the_fermi_level_per_eV_per_atom_of_its_element": {"Sc 3d": 0.46, "Ru 4d": 0.4, "Cu 3d": 0.19, "Ga 4s": 0.06, "Ga 4p": 0.55}}, "ground_state": {"method": "r²SCAN", "program": "our DFT code", "energy_above_hull_meV_per_atom": 46, "magnetic_order": "none"}, "notes_on_the_results": {"notes": ["Within 1.5 eV of the Fermi level the density of states, per eV and atom and averaged over about 0.1 eV, is highest (1.09) at +1.45 eV. Within 1.5 eV of the Fermi level it is lowest (0.30) at −0.90 eV."]}, "run_times": {"this_property": ["Our DFT code, r²SCAN single point with density of states (8 atoms, 9×9×9 k-mesh, 17×17×17 k-mesh for the density of states): 24 s on 16 vCPUs (AMD EPYC)."]}}